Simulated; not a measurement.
{"step": "Mo(HCl)NCl* → MoNCl* + HCl*", "face": "β-Mo₂N(001)", "about": "Part of a network of reactions for the thermal atomic layer deposition of Mo2N on itself. The slab was cut from the crystal at rev-vdW-DF2's lattice (a = 4.244, c = 7.987 Å), and is 10.3 Å thick, with its lowest 67% of atoms held and Mo and N outermost. In rev-vdW-DF2 it had the lowest surface energy of 12 endings with the film's own formula, of 8 low-index faces that aren't polar, each in its smallest cell. In rev-vdW-DF2's tests of this slab with Cl, CO and an adatom, a finer k-mesh than the energies' moved an energy of adsorption by up to 0.03 eV (1.3%), a wider cell (where the site was the same) by 0.01 eV (0.4%), and more held layers by 0.01 eV (0.6%), where the percentages are of those energies' mean size. In rev-vdW-DF2 3.5% of the bulk crystal's phonon modes are imaginary, down to 125i cm⁻¹, so it may distort, though this slab didn't. By that functional's static energies this ending would take up more N wherever the film is stable, so a lone fragment here binds to a face that would probably be partly covered. Vibrations are taken on a rigid slab, so by the reduced mass the stretch of a bond to one of its N, other than H's, can be a quarter or more too low. The film is taken to be this form of the crystal, though it may grow in another, or be amorphous.", "method": "Plane-wave PAW DFT in our DFT code. rev-vdW-DF2 made the structures and vibrations, from starts that learned potentials proposed, and r²SCAN+rVV10, optB88-vdW and RPBE are single points on those structures. optB88-vdW is close kin to rev-vdW-DF2, so their agreement shows little, and RPBE has no dispersion, so it binds large fragments too weakly. A star marks what is adsorbed. Each fragment is alone in its cell on a clean face, where a film that grows is crowded and rough. Energies are electronic, with no zero-point energy unless they say so. The slab is Mo72N36, with its lowest 72 atoms held, in a cell of 1.08 nm² by 27.5 Å, with a dipole correction. Its k-mesh is 2×2 shifted for structures and 3×3 shifted for energies, which are extrapolated from a Gaussian smearing of 0.2 eV. Each energy had a search for lower electronic states. rev-vdW-DF2's also tested for a magnet, and the other methods have spin only where it found one. Wavenumbers are with the slab held still, so by the reduced mass the stretch of a bond to one of its atoms is too low, by up to about half where that atom is much the lighter. Reactants and products are each at their lowest found, and apart, from runs that aren't among those timed here. Atoms count as bonded within 1.22 times the sum of their covalent radii plus 0.1 Å, and hollows of different stacking aren't told apart.", "search": "The learned potential PET-MAD began 18 scans and 40 guesses with the bonds half made, and refined the lowest, which it also tried at 24 other places. Another learned potential climbed from 32 copies of the lowest tops. DFT tried 2 of the lowest paths, and a lower one may exist. Moves between sites and conformers are taken to be faster than the step. One calculator jumped between all these structures, which is the likely cause of any warning on its trajectory's energy.", "known_errors": ["Against 15 barriers of small molecules on Ru, Rh, Ir and NiAl, derived from measurements (three are those of functionals that match molecular beams, one of them RPBE), the mean absolute error was 0.41 eV (46% of the mean size) in rev-vdW-DF2, 0.50 (55%) in r²SCAN+rVV10, 0.35 (39%) in optB88-vdW and 0.16 (18%) in RPBE. On average rev-vdW-DF2 put the 7 from the gas 0.56 eV (77%) too low, the 5 splittings on the surface 0.29 eV (31%) too low and the 3 recombinations 0.28 eV (22%) too high. In rev-vdW-DF2, 29 differences between them of over 0.2 eV (0.87 on average) were 58% off, and 86% had the right sign. So rev-vdW-DF2 missed our pass mark (0.2 eV and 25%, with differences under 50% off and 85% right in sign). RPBE met it. Trends between faces are barely tested. No measured case had a halogen, a precursor or a large ligand, or was on Mo or a silicide.", "In all 26 whole reactions that were checked against tabulated enthalpies (of metal halides, carbonyls and RuO₄), all four methods put the way from the gaseous precursor to the film too far uphill, by a mean 1.6 to 1.9 eV a molecule (47% to 57% of the mean size). Their spread doesn't show this error, and how it's shared among the steps is unknown.", "A random 162 steps were searched again on PET-MAD alone, about three times as hard and from another seed. In rev-vdW-DF2 its top was over 0.1 eV lower (about 14% of a typical barrier) in 24, and that much higher in 11. Only 10 of the lower ones were converged saddles that lead to the products, and those were at most 0.5 eV lower.", "As a test of the program alone, VASP made r²SCAN+rVV10 single points on the same structures for 1099 steps of smaller fragments without spin. Its barriers differed from our DFT code's by a mean 0.004 eV (0.6% of their mean size), and by at most 0.03."], "outcome": "The top is a saddle that was converged on DFT's forces, with a negative curvature along its mode. DFT relaxations from its two sides gave the structures before and after it. Those could stop at 0.05 eV/Å, so either may be a shelf and no true minimum.", "top_above_the_reactants_eV": {"optB88-vdW": 0.35, "RPBE": 0.62}, "reaction_energy_eV": {"rev-vdW-DF2": -0.16, "r²SCAN+rVV10": -0.15, "optB88-vdW": -0.16, "RPBE": 0.01, "range": "0.17 eV, 142% of their mean size (0.01 eV without RPBE)", "signs": "too near zero to tell"}, "rates": {"about": "By transition-state theory, at kT/h over the highest in free energy of the top and the two sides, with no tunnelling, diffusion or count of equivalent paths. Where two fragments meet, a constant is per site, and is to be multiplied by both coverages. The adsorbate's atoms vibrate harmonically on a rigid slab, with imaginary modes and those under 50 cm⁻¹ raised to that, which understates the entropy of what is loosely bound.", "°C": [200, 300, 400], "forward": {"rev-vdW-DF2_zero_point_change_to_the_top_eV": -0.02, "rev-vdW-DF2_prefactor_over_the_top_at_300_°C_per_s": "2.1e+12", "log10_rate_constant_per_s": {"rev-vdW-DF2": [8.6, 9.2, 9.7], "r²SCAN+rVV10": [8.6, 9.2, 9.7], "optB88-vdW": [8.8, 9.4, 9.8], "RPBE": [5.9, 7.1, 7.9], "range": [2.9, 2.3, 1.9], "range_without_RPBE": [0.2, 0.2, 0.1]}}, "backward": {"rev-vdW-DF2_zero_point_change_to_the_top_eV": -0.01, "rev-vdW-DF2_prefactor_over_the_top_at_300_°C_per_s": "1.3e+12", "log10_rate_constant_per_s": {"rev-vdW-DF2": [6.5, 7.5, 8.2], "r²SCAN+rVV10": [6.6, 7.5, 8.2], "optB88-vdW": [6.7, 7.6, 8.3], "RPBE": [5.7, 6.8, 7.6], "range": [1.0, 0.8, 0.7], "range_without_RPBE": [0.2, 0.1, 0.1]}}}, "in_rev-vdW-DF2": {"apart": {"Mo(HCl)NCl*": "Mo to 4 Mo; Cl to 1 Mo; N to 1 Mo", "MoNCl*": "Mo to 4 Mo; Cl to 1 Mo; N to 1 Mo", "HCl*": "Cl to 1 Mo"}, "along_the_path": {"before": {"eV_against_the_top_on_the_structures_mesh": -0.33, "parting_Mo1–Cl2_Å": 2.52, "bonded": "Mo to 4 Mo; Cl to 1 Mo; N to 2 Mo"}, "top": {"eV_against_the_top_on_the_structures_mesh": 0.0, "parting_Mo1–Cl2_Å": 3.31, "bonded": "Mo to 4 Mo; Cl to 1 Mo; N to 2 Mo"}, "after": {"eV_against_the_top_on_the_structures_mesh": -0.19, "parting_Mo1–Cl2_Å": 4.15, "bonded": "Mo to 4 Mo; Cl to 1 Mo (×2); N to 2 Mo"}}, "at_the_top": {"bonds_to_the_slab_Å": {"Mo1–Mo(s)": [2.44, 2.6, 3.01, 3.15], "Cl4–Mo(s)": [2.58], "N5–Mo(s)": [2.08, 2.12]}, "own_bonds_Å": {"Cl2–H3": 1.31, "Mo1–Cl4": 2.48, "Mo1–N5": 1.81}, "bader_charge_e": -0.91, "bader_charges_e": {"Mo1": 0.89, "Cl2": -0.35, "H3": 0.31, "Cl4": -0.62, "N5": -1.15}, "work_function_eV": {"clean": 4.15, "with_it": 4.12}, "d_band_centre_of_the_bonded_atoms_when_clean_eV": -0.3, "largest_move_of_a_slab_atom_Å": 0.23, "wavenumbers_cm-1": "63i 53 69 94 117 130 158 174 246 287 309 348 427 754 2575", "structure_Å": "Mo1 0.00 0.00 1.55; Cl2 -2.79 -1.13 2.94; H3 -2.82 0.18 2.85; Cl4 -1.36 1.94 2.29; N5 1.79 0.06 1.33; Mo(s) -0.78 -1.38 -0.31; Mo(s) 2.16 1.47 -0.22; Mo(s) -0.79 1.72 -0.22; Mo(s) 2.07 -1.32 -0.19"}}, "run_times": ["a search for a fragment's poses with the learned potential PET-MAD (113 atoms): 704 s on 16 vCPUs (AMD EPYC).", "a search for a step's saddles with the learned potential PET-MAD (113 atoms): 2,787 s on 16 vCPUs (AMD EPYC).", "rev-vdW-DF2 search for a saddle and its ends in our DFT code, with the learned potential PET-MAD choosing the steps (113 atoms): 966 s on 16 vCPUs (AMD EPYC).", "rev-vdW-DF2 relaxation of a slab in our DFT code (108 atoms): 56 s on 16 vCPUs (AMD EPYC).", "rev-vdW-DF2 single point on a slab in our DFT code, with a search for lower electronic states, 3 runs (108 to 113 atoms): 31 to 1,487 s each on 16 vCPUs (AMD EPYC, Intel Xeon).", "r²SCAN+rVV10 single point on a slab in our DFT code, with a search for lower electronic states, 2 runs (108 to 113 atoms): 227 to 456 s each on 16 vCPUs (AMD EPYC, Intel Xeon).", "optB88-vdW single point on a slab in our DFT code, with a search for lower electronic states, 2 runs (108 to 113 atoms): 95 to 176 s each on 16 vCPUs (Intel Xeon).", "RPBE single point on a slab in our DFT code, with a search for lower electronic states, 2 runs (108 to 113 atoms): 121 to 122 s each on 16 vCPUs (Intel Xeon).", "searches for saddles and their ends with a learned potential, and not DFT (113 atoms): 16 s on one shared H100.", "rev-vdW-DF2 force constants of an adsorbate by finite differences in our DFT code (113 atoms): 698 s on 16 vCPUs (AMD EPYC)."]}